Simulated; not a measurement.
{"formula": "YZr2Sn", "space_group": "Cmcm", "property": "magnetic ground state among collinear orders", "method": {"name": "r²SCAN", "program": "dft", "known_error": "On metals with no moment on V to Ni or in an f shell in our tests, it told rightly whether a magnet has a net moment or is an antiferromagnet in 4 of 7, gave moments to 7 of 18 that have no magnetic order, and made weak magnets' moments several times too large. Its competing phases and elements may have used any of our builds. Put on one zero, their energies agreed within 0.13 meV per atom in nine of ten, but about one magnetic run in fifty ended in another state."}, "notes": ["The values leave out spin–orbit coupling."], "values": {"magnetic_order": "none", "kind_of_order_is_decided_in_this_method": true, "net_moment_μB_per_formula_unit": 0.0}, "structure": {"cell": {"a": 4.386, "b": 21.362, "c": 4.396}, "sites": [["Y", "4c", 0, 0.1902, 0.25], ["Zr", "4c", 0, 0.5526, 0.25], ["Zr", "4c", 0, 0.9457, 0.25], ["Sn", "4c", 0, 0.3396, 0.25]], "relaxed_in": "r²SCAN", "starting_structure": "a calculated one from the Alexandria database"}, "ground_state": {"method": "r²SCAN", "program": "dft", "energy_above_hull_meV_per_atom": 0}, "notes_on_the_results": {"notes": ["No lower state came from starting with parallel or opposed spins."]}}